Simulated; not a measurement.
{"formula": "RbPaNb2O8", "space_group": "P-3m1", "property": "refractive index and optical absorption", "method": {"name": "r²SCAN by independent particles, moved to HSE06's gap, without excitons, local fields, phonons or spin–orbit coupling", "program": "dft", "known_error": "In our tests on 54 crystals with direct gaps over 1.2 eV, it missed the refractive index measured below the gap by 3% on average, while Abbe numbers were about a quarter too high, and absorption near the edge was often only half the measured."}, "notes": ["If p, d or f levels of Pa form a band edge, spin–orbit coupling mixes them, which can brighten a weak or forbidden transition, though not one that parity forbids. r²SCAN misplaces the f levels of Pa, so the transitions from or to them are unreliable.", "The onsets share the error of HSE06's gap. In our three tests on gaps that end in an empty f level, HSE06 without spin–orbit coupling lay 0 to 1.1 eV above the measured optical gap.", "The remaining notes are on the crystal's structure and ground state.", "Few compounds of Pa have been made, so a missing competing phase is likelier than usual.", "Where empty 5f levels set the gap, that in r²SCAN can be far narrower than a hybrid functional's, and we haven't tested it against measurement.", "With spin–orbit coupling a gap in r²SCAN is usually too narrow, so it needn't be nearer the real one than the gap without."], "caution": "Some of these results are doubtful; see the notes after them.", "values": {"refractive_index_at_long_wavelengths": 1.77, "electronic_permittivity": 3.14, "refractive_index_at_589_nm": 1.8, "refractive_index_at_589_nm_by_polarisation": {"across c": 1.78, "along c": 1.86}, "birefringence_at_long_wavelengths": 0.078, "birefringence_at_589_nm": 0.081, "abbe_number": 35, "onset_of_direct_absorption_at_1_per_μm_eV": 5.64, "onset_above_band_gap_eV": 0.39, "onset_of_direct_absorption_at_10_per_μm_eV": 5.72, "direct_absorption_at_589_nm_per_μm": 0, "efficiency_of_an_ideal_solar_cell_0.5_μm_thick_by_direct_absorption_percent": 0.0}, "structure": {"cell": {"a": 6.075, "c": 7.694}, "sites": [["Rb", "1a", 0, 0, 0], ["Pa", "1b", 0, 0, 0.5], ["Nb", "2d", "1/3", "2/3", 0.2489], ["O", "2d", "1/3", "2/3", 0.0221], ["O", "6i", 0.1636, 0.8364, 0.3291]], "relaxed_in": "r²SCAN", "starting_structure": "a calculated one from the Alexandria database"}, "ground_state": {"method": "r²SCAN", "program": "dft", "energy_above_hull_meV_per_atom": 101, "magnetic_order": "none"}, "notes_on_the_results": {"notes": ["Every transition is moved up by 1.56 eV, which makes the least direct gap 5.39 eV, as in HSE06. The band gap in HSE06 is 5.25 eV, and without phonons nothing is absorbed between the two.", "The transition across r²SCAN's least direct gap, at M, is forbidden or nearly so: its Kane energy 2|p|²/m is under 0.01 eV. The first transition at that point whose mean Kane energy is 1 eV or more lies 1.95 eV higher.", "The polarisations' onsets lie close together: their spread, from where one reaches 1 per μm to where all do, is 0.02 eV.", "Up to 12 eV, the mean ε₂, smoothed by 0.1 eV, has peaks of 2.6 at 6.1 eV, 2.7 at 6.6 eV, 3.5 at 7.7 eV and 4.9 at 9.7 eV.", "Spin–orbit coupling, which is left out, narrows the least direct gap by 0.12 eV, and may move the onsets by as much."]}, "run_times": {"this_property": ["HSE06 single point with band energies (12 atoms, 18 k-points, bands at 2 k-points): 35 s on 16 vCPUs (Intel Xeon).", "r²SCAN single point with independent-particle optics (12 atoms, 100 k-points, 118 bands, k·p interpolation between the k-points): 87 s on 4 vCPUs (Intel Xeon).", "r²SCAN single point with independent-particle optics (12 atoms, 100 k-points, 1 k-point for the optics, 48 empty bands): 30 s on 4 vCPUs (Intel Xeon).", "Together these used 17 vCPU-minutes."]}}